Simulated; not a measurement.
{"formula": "Sc2ZrGa3", "space_group": "Cmmm", "property": "optical response and colour of a metal", "method": {"name": "r²SCAN", "program": "dft", "known_error": "In our tests on 21 metals, its reflectance near 633 nm missed the measured one by 4 percentage points in the median, but by 19 to 28 in copper, TiN and AuAl₂, and in an earlier test by 38 in VN."}, "notes": ["The spectrum is that of independent particles, without local fields or spin–orbit coupling. The free electrons' damping isn't calculated, but taken as 0.1 eV. The transitions between bands are smeared by 0.1 eV, and their lifetimes, which would smooth peaks and dips, are left out.", "A reflectance is a flat surface's at normal incidence, and the colour is that of its mirror reflection in daylight. They and ε are means over polarisations. The film is free-standing and has that mean ε, and the sunlight is AM1.5G. The sphere is far smaller than the wavelength, and a value for a range is a mean over photon energy. The dip is the lowest clear local minimum from 390 to 750 nm, and its place is only rough.", "The lowest plasmon is taken as the first energy at which ε₁ rises through zero with an ε₂ under 2, or under 5 if that zero is sharp. The strongest peak of energy loss can lie far higher. Over 8 eV ε₁ often grazes zero, so the plasmon can be many eV wide, and another zero could have counted. Its energy hasn't been tested against measurement."], "structure": {"cell": {"a": 4.853, "b": 14.511, "c": 3.189}, "sites": [["Sc", "4i", 0, 0.3349, 0], ["Zr", "2a", 0, 0, 0], ["Ga", "2c", 0.5, 0, 0.5], ["Ga", "4j", 0, 0.169, 0.5]], "relaxed_in": "r²SCAN", "starting_structure": "a calculated one from the Alexandria database"}, "values": {"unscreened_plasma_energy_of_free_electrons_eV": 3.93, "least_unscreened_plasma_energy_over_polarisations_eV": 3.41, "polarisation_of_plasmon_and_onset": "along c", "lowest_plasmon_eV": 14.8, "interband_onset_eV": null, "reflectance_percent": {"450 nm": 53, "550 nm": 58, "633 nm": 59, "650 nm": 59}, "permittivity_at_633_nm": {"ε1": -1.6, "ε2": 26}, "dip_in_reflectance": {"wavelength_nm": 440, "reflectance_percent": 52}, "interband_ε2": {"0.5 eV": 47, "0.75 eV": 27, "1 eV": 28, "1.25 eV": 31, "1.5 eV": 33, "2 eV": 25, "3 eV": 16, "5 eV": 7.7}, "plasmonic_quality_−ε1/ε2_at_633_nm": 0.06, "colour_CIELAB": {"L*": 81, "a*": -1, "b*": 4, "C*": 4}, "sunlight_absorbed_by_an_opaque_piece_percent": 41, "daylight_through_a_10_nm_film_percent": 19, "width_of_hyperbolic_range_eV": 0.0, "absorption_of_a_small_sphere_in_water_um2_per_um3": {"400 to 700 nm": 14, "700 to 1350 nm": 4.2}, "mean_interband_ε2_from_800_to_2500_nm": 31}, "ground_state": {"method": "r²SCAN", "program": "dft", "energy_above_hull_meV_per_atom": 129, "magnetic_order": "none"}, "notes_on_the_results": {"notes": ["The free electrons' plasma energy is 3.93 eV (3.9 along a, 3.4 along b and 4.4 along c). The plasmon is given for light polarised along c, where the crystal conducts best. That polarisation's ε₁ first rises through zero at 0.84 eV, but with an ε₂ of 19 that is too damped to count as a plasmon. The lowest zero that is sharp, or has little loss, is the plasmon at 14.80 eV.", "Up to 8 eV, the mean ε₂ of the transitions between bands has local peaks of 34 at 1.5 eV and 11 at 6.1 eV. For light polarised along c, the ε₂ of the transitions between bands is already over 1 at 0.3 eV, the lowest energy that is looked at, so no onset is given. A clear window, in which it stays under 1 just above the plasmon, is looked for only where the plasmon lies under 5 eV.", "At 633 nm, depending on the polarisation, it reflects 57% along a, 58% along b and 62% along c, a contrast of 4 points by the unrounded values.", "The absorption of a small sphere of it in water has no strong, clear peak between 0.5 and 5 eV, but rises to 64 μm² per μm³ by 5 eV. The sphere's plasmon needs ε₁ near −3.5 and a small ε₂.", "From 1.55 eV to 1.88 eV, ε₁ is negative for one polarisation and positive for another, and that is the widest of several such stretches. But to count as hyperbolic it has to be larger in size than ε₂ in both, and no such range is 0.05 eV wide. Within that stretch it comes nearest at 1.77 eV, where ε is −0.72 + 26i along a, −1.9 + 27i along b and 2.5 + 35i along c."]}, "run_times": {"this_property": ["r²SCAN single point with independent-particle optics (6 atoms, 486 k-points, 87 bands, k·p interpolation between the k-points): 69 s on 4 vCPUs (AMD EPYC)."]}}